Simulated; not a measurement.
{"formula": "Nb3AuC2", "space_group": "P6_3/mmc", "property": "electric field gradients and quadrupole couplings", "method": {"name": "r²SCAN", "program": "dft", "known_error": "These runs use's own PAW data, which differ from the ground state's."}, "notes": ["The gradients are for atoms at rest. Vzz is the tensor's principal value of largest size. A coupling is the size of eQVzz/h, for the isotope's tabulated quadrupole moment Q (Stone, IAEA, INDC(NDS)-0833, 2021). A site's number counts its element's sites in the structure's order.", "Spin–orbit coupling is left out, which can move the gradients at and beside Au. In our tests it moved some heavy elements' by next to nothing, and Bi's in Bi₂Se₃ by over half."], "caution": "Some of these results are doubtful; see the notes after them.", "values": {"sites": {"Nb1": {"Vzz_1e21_V_per_m2": -1.92, "asymmetry": 0.0, "isotope": "93Nb", "quadrupole_coupling_size_MHz": 14.9, "highest_NQR_line_MHz": 2.48}, "Nb2": {"Vzz_1e21_V_per_m2": 4.45, "asymmetry": 0.0, "isotope": "93Nb", "quadrupole_coupling_size_MHz": 34.4, "highest_NQR_line_MHz": 5.74}, "Au": {"Vzz_1e21_V_per_m2": -30.5, "asymmetry": 0.0, "Vzz_axis": "along c", "isotope": "197Au", "quadrupole_coupling_size_MHz": 404, "highest_NQR_line_MHz": 202}, "C": {"Vzz_1e21_V_per_m2": 0.44, "asymmetry": 0.0}}}, "structure": {"cell": {"a": 3.212, "c": 18.593}, "sites": [["Nb", "2a", 0, 0, 0], ["Nb", "4f", "1/3", "2/3", 0.1296], ["Au", "2b", 0, 0, 0.25], ["C", "4f", "1/3", "2/3", 0.5724]], "relaxed_in": "r²SCAN", "starting_structure": "a calculated one from the Open Quantum Materials Database"}, "ground_state": {"method": "r²SCAN", "program": "dft", "energy_above_hull_meV_per_atom": 43, "magnetic_order": "none"}, "notes_on_the_results": {"notes": ["By Löwdin's projections in the DFT code, Au's d orbitals hold 9.57 electrons, and dxy + dx²−y² − (dxz + dyz)/2 − dz² is +0.07, with z along the axis of Vzz. These counts move charge from anions to cations, so they compare only between sites with like neighbours, and to about 0.03 electron. A positive imbalance makes Vzz more positive, but uneven p orbitals, which aren't counted, often outweigh it.", "The gradient at Au is less sure than the known error says. Those of linear gold(I) were 11 to 38% too small, and those of square-planar gold(III) up to 1.9 mm/s off, most of all where the measured one is near zero.", "At Nb1, Nb2 and C, a coarser mesh of k-points may change the gradient by up to a quarter, or by 0.04 × 10²¹ V/m² where it is small."]}, "run_times": {"this_property": ["r²SCAN single point with electric field gradients (12 atoms, 1,600 k-points): 41 s on 4 vCPUs (Intel Xeon).", "r²SCAN single point with electric field gradients on a coarser k-mesh as a check (12 atoms, 675 k-points): 20 s on 4 vCPUs (Intel Xeon).", "r²SCAN single point (12 atoms, 675 k-points): 18 s on 4 vCPUs (AMD EPYC).", "Together these used 5.3 vCPU-minutes."]}}